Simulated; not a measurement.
{"formula": "La4Ni3O10", "space_group": "I4/mmm", "property": "Raman spectrum", "method": {"name": "harmonic modes at Γ, from force constants by displacements in r²SCAN+U", "program": "The DFT code, with our own scripts for the modes and their symmetries", "known_error": "In our tests on 8 metals, half of 23 measured Raman lines were met within 2.1%, but three were 13 to 15% off."}, "notes": ["Only a few kinds of bond are examined in naming a mode's motion, so it may also stretch others.", "The lines' areas aren't calculated.", "Scattering by magnons is left out.", "The k-points can move a metal's low modes far: in our tests a denser mesh raised one by half in one metal, and made a large imaginary one real in another.", "Wavevectors q are in the reciprocal axes of the conventional cell.", "The remaining notes are on the crystal's structure and ground state.", "A measured crystal that otherwise matches it is reported with a distortion to a lower symmetry, which the calculated one lacks.", "A real form can lie above another if it is made at high pressure or temperature. DFT can also misrank two forms, as r²SCAN puts rutile above anatase, and hcp Co above bcc.", "r²SCAN+U can choose the wrong magnetic order, or give one to a crystal that really has none."], "caution": "Some of these results are doubtful; see the notes after them.", "values": {"lines_allowed_by_symmetry": 14, "strongest_line_cm-1": null, "strongest_line_percent_of_area": null, "strongest_line_efficiency_1e-9_per_cm_per_sr": null, "total_efficiency_1e-9_per_cm_per_sr": null, "lines": [{"frequency_cm-1": 59, "symmetry": "Eg", "kinetic_energy_and_motion": "La 97%"}, {"frequency_cm-1": 73, "symmetry": "Eg", "kinetic_energy_and_motion": "La 81%"}, {"frequency_cm-1": 145, "symmetry": "A1g", "kinetic_energy_and_motion": "La 77%"}, {"frequency_cm-1": 147, "symmetry": "Eg", "kinetic_energy_and_motion": "O 47%, Ni 37%, La 15%"}, {"frequency_cm-1": 186, "symmetry": "A1g", "kinetic_energy_and_motion": "La 63%, Ni 27%"}, {"frequency_cm-1": 204, "symmetry": "A1g", "kinetic_energy_and_motion": "La 53%, Ni 45%"}, {"frequency_cm-1": 213, "symmetry": "Eg", "kinetic_energy_and_motion": "O 97%"}, {"frequency_cm-1": 257, "symmetry": "Eg", "kinetic_energy_and_motion": "O 84%"}, {"frequency_cm-1": 257, "symmetry": "B1g", "kinetic_energy_and_motion": "O 100%"}, {"frequency_cm-1": 332, "symmetry": "Eg", "kinetic_energy_and_motion": "O 75%, Ni 24%"}, {"frequency_cm-1": 386, "symmetry": "A1g", "kinetic_energy_and_motion": "O 90%"}, {"frequency_cm-1": 451, "symmetry": "A1g", "kinetic_energy_and_motion": "O 91%; stretches Ni–O"}, {"frequency_cm-1": 500, "symmetry": "A1g", "kinetic_energy_and_motion": "O 99%; stretches Ni–O"}, {"frequency_cm-1": 651, "symmetry": "Eg", "kinetic_energy_and_motion": "O 86%; stretches Ni–O"}], "optical_modes_by_where_symmetry_allows_them": {"Raman": "6A1g + B1g + 7Eg", "infrared": "7A2u + 9Eu", "neither Raman nor infrared": "2B2u"}}, "structure": {"cell": {"a": 3.846, "c": 27.94}, "sites": [["La", "4e", 0, 0, 0.3017], ["La", "4e", 0, 0, 0.433], ["Ni", "2a", 0, 0, 0], ["Ni", "4e", 0, 0, 0.1397], ["O", "4c", 0, 0.5, 0], ["O", "4e", 0, 0, 0.0682], ["O", "4e", 0, 0, 0.2165], ["O", "8g", 0, 0.5, 0.1392]], "relaxed_in": "r²SCAN+U (U = 2.4 eV on Ni)", "starting_structure": "a calculated one from the Materials Project"}, "ground_state": {"method": "r²SCAN+U", "program": "dft", "energy_above_hull_meV_per_atom": 12, "magnetic_order": "ferromagnetic", "kind_of_order_is_decided_in_this_method": false}, "notes_on_the_results": {"notes": ["In r²SCAN+U the crystal has no gap, so any laser would be in resonance.", "Its harmonic spectrum, by frozen waves, has a mode of 151i cm⁻¹ at q = (1/2, 1/2, 1/2), so the crystal may distort at 0 K, and all of this is for the undistorted structure. r²SCAN can invent an imaginary mode in a magnetic metal: in our test it gave a stable ferromagnet (hcp Co) a large one, in two programs.", "The remaining notes are on the crystal's structure and ground state.", "The crystal lies 12 meV per atom above another structure of this formula, a measured one (COD 1521522) in space group Cmce.", "The magnetic order is undecided, since the lowest states are too close to rank with confidence.", "The Ni ions lie on a symmetry axis and, by a rough count from the net moment, may have their d level partly filled, and no run started from a Jahn–Teller distortion that alternates from ion to ion. So r²SCAN+U could have missed a gap that needs such a distortion, or an order of the orbitals or charges.", "The crystal comes out as a metal with its U, which suits insulators: a U favours moments, and an order of charges or orbitals that would open a gap can be missed."]}, "run_times": {"this_property": ["r²SCAN+U finite-difference Γ-point phonons with their ground state (17 atoms, 484 k-points, spin-polarised): 32 min on 16 vCPUs (AMD EPYC)."]}}